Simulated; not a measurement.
{"film": "amorphous In–Ga–Zn oxide (In:Ga:Zn = 10:1:1)", "defect": "a proton", "series": "Protons in whole cells of amorphous In–Ga–Zn oxides, from film to film", "method": "Plane-wave PAW DFT in our DFT code, at the one k-point (¼, ¼, ¼) and at the film's own fixed lattice. r²SCAN found the structures, with the middle of a smooth cutoff at 330 eV in the searches and then at 540 eV. HSE06, DD-PBE0 and HISS are single points at those structures, at 510 eV. DD-PBE0 has 1/ε∞ = 0.25 of exact exchange, by the film's calculated ε∞, and HISS is a double range-separated hybrid. An even number of electrons was relaxed without spin, and then tested for a lower magnetic state in r²SCAN, but not in the hybrids. \"HSE06, relaxed\" has each structure converged again in HSE06. The search alone was at the k-point (½, ½, ½). A site is named by the metals about its O in the perfect film. The proton was relaxed from three starts on every O, and from more on the lower ones, with no anneal of the film. The hydride was relaxed in holes throughout the cell, and again about the lowest. A minimum or a hop wasn't kept if its atoms that move over 0.5 Å are 20 or more, and form a chain across the cell, and so join their own images. A glass can relax for good when it's disturbed. So at low or limiting minima the defect was undone and the film relaxed, and any gain of over 0.05 eV was added back there, and at each minimum that is nearer to that film than to the first. That test can miss a gain, so a low site may still owe some of its depth to one. It can also find a gain that a form hadn't taken, which puts that form too high. At −1, H was also searched throughout the cell as a hydroxyl beside two electrons that metals trap, mostly by drawing two metals together as the O between them made way. That search was at (¼, ¼, ¼), and passed over any form whose undoing left the glass itself lower. Each such form has its own correction for images. It had no hops, so how fast it arises is unknown. Hops between those minima were then tried in rounds, the likeliest to carry the flow first, by nudged elastic bands or from guessed saddles, and each saddle was converged and relaxed down both sides. It gets the lesser of their gains, and lies no lower than either. A converged elastic band also joins its own ends, at its top, and a low one that failed to was run longer, with twice the images. A band can step over a narrow saddle or a gain, or pass through a minimum or a hop that spans the cell, and so may join its ends too low. The search paired only minima whose O lie within 3.5 Å in the perfect film, and tried at most two hops between two O. But the film can shift two O together, so a last stage also allowed pairs whose O lie further apart, and any hop that was guessed to be low. It tried those that were likely to lower the way across, in up to six rounds. The long-range barrier is the top of the lowest way that was found from a site to its own periodic image, over the cell's lowest site, without the zero-point energy. The diffusivity D is that of one defect in equilibrium on the whole periodic network, as the mean of three axes. The search aims at the lowest way in any direction, so D is often that of one channel, which repeats from cell to cell. Rates are from harmonic transition-state theory with quantum modes and no thermal expansion, times Skodje and Truhlar's tunnelling factor for a parabolic barrier. A prefactor is one saddle's rate divided by exp(−barrier/kT), so it includes the zero-point energy, which the barrier leaves out. Every method's rate has r²SCAN's prefactor, in which any other mode within 15 cm⁻¹ of zero counts as 15. The modes are the whole cell's, at the search's settings. A site's share of the time includes its vibrations' free energy, and a rate from the lowest site counts only for that site's share. Only the sites and saddles that matter most were converged at 540 eV, and have their own hybrids and modes. The rest keep the search's energies, moved as those moved on average, though a hybrid can reorder them by a few tenths of an eV. A linear fit of ours, of the hybrids' energies to interatomic distances, then picked any further minima of charge +1 that a hybrid might put under the lowest, and up to three of those were converged too. One was passed over if it lay in another relaxed film, or if its own or a neighbour's undoing showed a gain in r²SCAN, or by that fit one of over half its depth in a hybrid. No value is the fit's. It also picked saddles to converge, where their assumed heights made a hybrid's way across seem too low or too high. A step's free energy is never taken as lower than that of either end. Where unconverged minima more than halved D in that way, the weightiest were converged too. A missed hop would make D too low, and a missed deeper site too high. A real film also has rarer and deeper sites than one cell, and other defects that trap, so fewer defects should move more slowly there. A formation energy has the Fermi level at the same method's conduction edge, with the atoms at rest, counts O from ½O₂ and H from ½H₂, and has Kumagai and Oba's correction for a charge's images, as the mean over the cell's converged structures at that charge. The level is the Fermi level at which the lowest forms that were found at the two charges tie, wherever they lie in the cell. It's counted from that edge, so one in the gap is negative. D at the edge is for the Fermi level at the conduction edge, if the proton freely becomes the cell's lowest hydride or, where that was searched, its lowest hydroxyl beside two trapped electrons, which are assumed not to move. It counts H's own three modes in each. A hydride can in fact hop, which may raise it by several decades where the (+1/−1) level is in the gap, while a lower form at −1 would lower it. In, Ga and Zn count as bonded to O within 2.65, 2.35 and 2.5 Å, and to H within 2.45, 2.2 and 2.25. A bond to O is broken or made if it passes that by 0.15 Å on both sides.", "film's_making": "The film is modelled by 7 cubic, periodic and stoichiometric cells of 177 atoms, with no surface and no hydrogen of their own. A learned potential cooled each from a melt, at 30 K/ps from 1,900 to 700 K, at no pressure. Most compositions were cooled more slowly, but those like this one then tend to crystallise. 1 more of this film's cells was dropped for beginning to crystallise. r²SCAN relaxed the cells to zero pressure, though a cube keeps a shear stress of about 1 GPa, and aged them: it put a vacancy (neutral, and +2) or a proton at each O, or a hydride beside each metal atom, relaxed, undid that and relaxed again, and kept any form that was over 0.04 eV lower with no O–O or metal–metal bond. A wider search can still find lower ones. A sputtered or ALD film isn't made so, and its structure may differ.", "known_errors": "In six cells of different compositions, r²SCAN's search went on with more starts at every O and about 70% more hops, but within its limits on which minima it pairs. That moved the barrier by at most 0.04 eV (3%), and D at 300 °C by at most 0.4 of a decade. An anneal by a learned potential, of 32 ps at up to 900 K, then led to a deeper site in two, by 0.12 and 0.18 eV (9 and 15% of the barrier, and about a decade in D), or in all six, by up to 0.5, if changes that span the cell count. In 14 cells the lowest site and the two weightiest saddles were converged again in a cell eight times as large, in r²SCAN at the lower cutoff and with no new search. The heights of 27 saddles moved by 0.12 eV (root mean square; 9% of the mean barrier), and by up to 0.3, while 1 didn't converge. None of those cells was of lowered density. Some of a site's depth in a hybrid may be a gain of the film's that r²SCAN lacks. The remaining tests were of single hops in such films. At the full cutoff and with opposite finite differences, 12 hops' r²SCAN prefactors moved by 0.08 of a decade (root mean square; 20%), but the harmonic approximation itself wasn't tested. At the same structures, 31 r²SCAN barriers differed in VASP by 0.05 eV (root mean square; 6%). Against the RPA at the same structures, 36 barriers of defects with H were on average 12% lower in r²SCAN, and 7 to 8% in HSE06 and DD-PBE0, while HISS's scattered by 12%. For 24 of bare vacancies, the root mean square difference was 5% in HSE06 and DD-PBE0, 10% in r²SCAN and 14% in HISS.", "lab_check": "For H⁺ in crystalline In₂O₃, HSE06's diffusivity at 450 °C was 6 times the measured one, within our bar of 30 times, but its activation energy was 44% (0.21 eV) too high, which misses our bar of 25%. In amorphous InGaZnO₄, HSE06's diffusivity (a geometric mean of eight cells) was off from four measured ones by a factor of 12 (from the logarithms' root mean square), within the bar of 30, being about 12 times too low at 100 °C and 19 times too high at 400. Its activation energy was 54% (0.44 eV) over the slope through those four, which misses the bar of 25%, and the other methods' were 46 to 68% over. The search was widened after the first comparison, in which HSE06 had a factor of 14 and 61%. The four are from one study, by way of a later paper's figure, of films rich in H whose ratio we took to be 1:1:1, and don't lie on one line: deuterium's slope up to 200 °C is 0.89 eV, and H's from 300 °C is 1.29. In crystalline ZnO, where we set no bar as measured slopes disagree, HSE06's diffusivity at 300 °C was about 85 times two measured ones, which traps may lower. Models of films' anneals and transistors' drift that were built on like calculations have missed their tests against measurements.", "cell": {"name": "cell 1", "atoms": "In60 Ga6 Zn6 O105", "side_Å": 13.34, "film's_density_g/cm³": 6.57, "defects_per_cm³": "4e+20"}, "search": "468 relaxations and 382 tried hops (22 of them in the last stage) gave 311 minima and 315 saddles that were kept. Of those, 1 sites and 16 tops were converged at 540 eV and kept, which in r²SCAN at 300 °C have 100% of the defect's time and 92% of the resistance. The main ones are given.", "lowest_sites": [{"site": "O 133 (In2Zn)", "hydrogen": [{"nearest_O_Å": 0.982, "next_O_Å": 1.81, "between_those_O_Å": 2.78, "nearest_O's_metals": "Zn at 1.92 Å (5 O), In at 2.07 Å (5 O)", "Bader_charge_e": 0.63}], "film's_change": {"furthest_move": "O by 0.96 Å", "move_over_0.5_Å": "1 O", "bonds_broken": "1 In–O", "bonds_made": "1 Zn–O"}, "share_of_the_defect's_time_in_r²SCAN": {"100 °C": "100%", "400 °C": "99%"}}], "lowest_way_across_in_r²SCAN": {"steps": 13, "sites": "O 92 (In3Ga), O 139 (In3), O 143 (In4), O 152 (In2Zn), O 174 (In4), O 102 (In4), O 165 (In3), O 72 (In3Zn), O 133 (In2Zn), O 92 (In3Ga)"}, "limiting_steps": [{"step": "the proton turns on its O", "top": "a saddle", "sites": ["In4"], "H_moves_Å": 2.25, "film's_change": {"furthest_move": "In by 0.85 Å", "move_over_0.5_Å": "1 In", "bonds_broken": "1 In–O", "bonds_made": "2 In–O"}, "hydrogen": [{"nearest_O_Å": 0.972, "next_O_Å": 2.41, "between_those_O_Å": 2.69, "nearest_O's_metals": "In at 2.29 Å (5 O), In at 2.40 Å (5 O), In at 2.42 Å (6 O), In at 2.57 Å (6 O)", "Bader_charge_e": 0.56}], "atoms_within_3.5_Å_of_the_moving_H_xyz": "H 0.00 0.00 0.00; O -0.80 -0.54 -0.10; In -0.91 0.87 -2.04; O -1.10 2.13 -0.21; In -0.16 -1.81 1.70; O 1.59 1.58 1.43; O 1.60 -2.12 0.55; In -2.27 0.95 1.41; In 2.55 -0.28 1.50; O -1.18 -0.30 2.73; Zn 2.46 -1.62 -1.23; O 0.91 1.50 -2.70; O 1.23 -1.53 -2.69; In -2.88 -1.45 -0.95; O 3.36 -0.04 -0.49; In 0.07 3.22 1.23", "imaginary_wavenumber_cm⁻¹": 253, "over_the_lowest_site_eV": {"r²SCAN": 1.53, "HSE06": 1.64, "DD-PBE0": 1.64, "HISS": 1.72, "HSE06, relaxed": 1.64}, "prefactor_from_r²SCAN's_lowest_site_THz": {"100 °C": 110.0, "200 °C": 110.0, "300 °C": 110.0, "400 °C": 110.0}, "share_of_the_network's_resistance_in_r²SCAN": {"100 °C": "68%", "400 °C": "22%"}}, {"step": "the proton moves to another O", "top": "a saddle", "sites": ["In2Zn", "In3Ga"], "H_moves_Å": 4.01, "film's_change": {"furthest_move": "O by 0.91 Å", "move_over_0.5_Å": "2 O", "bonds_broken": "1 In–O and 1 Zn–O", "bonds_made": "1 In–O"}, "hydrogen": [{"nearest_O_Å": 1.221, "next_O_Å": 1.26, "between_those_O_Å": 2.4, "nearest_O's_metals": "Ga at 1.84 Å (4 O), In at 2.29 Å (6 O), In at 2.31 Å (5 O)", "Bader_charge_e": 0.6}], "atoms_within_3.5_Å_of_the_moving_H_xyz": "H 0.00 0.00 0.00; O -0.40 0.56 1.01; O 0.87 -0.21 -0.88; In 1.90 0.57 0.78; Ga -1.57 1.74 0.21; O -1.58 1.37 -1.54; In -0.84 -1.70 -2.07; O 1.80 -1.13 1.98; O -2.64 -1.20 -0.99; Zn 2.02 -1.31 -2.02; O 0.56 -2.97 -1.02; In 1.65 -2.80 0.77; In -1.67 0.29 2.89; O 1.84 2.61 1.05; O -2.38 -1.49 2.00", "imaginary_wavenumber_cm⁻¹": 1158, "over_the_lowest_site_eV": {"r²SCAN": 1.57, "HSE06": 1.68, "DD-PBE0": 1.69, "HISS": 1.8, "HSE06, relaxed": 1.69}, "prefactor_from_r²SCAN's_lowest_site_THz": {"100 °C": 1300.0, "200 °C": 410.0, "300 °C": 210.0, "400 °C": 140.0}, "share_of_the_network's_resistance_in_r²SCAN": {"100 °C": "20%", "400 °C": "34%"}, "sets_the_barrier_in": ["r²SCAN", "HSE06", "DD-PBE0", "HISS", "HSE06, relaxed"]}, {"step": "the proton turns on its O", "top": "a saddle", "sites": ["In3Zn"], "H_moves_Å": 2.53, "film's_change": {"furthest_move": "Zn by 0.84 Å", "move_over_0.5_Å": "1 Zn and 4 O", "bonds_broken": "1 Zn–O", "bonds_made": "1 In–O and 1 Zn–O"}, "hydrogen": [{"nearest_O_Å": 0.967, "next_O_Å": 2.31, "between_those_O_Å": 2.88, "nearest_O's_metals": "In at 2.26 Å (6 O), In at 2.31 Å (6 O), In at 2.39 Å (6 O)", "Bader_charge_e": 0.54}], "atoms_within_3.5_Å_of_the_moving_H_xyz": "H 0.00 0.00 0.00; O -0.23 0.48 0.81; In -0.33 -1.68 1.48; O -1.37 -1.76 -0.60; In 0.32 2.20 -0.63; O 1.54 0.74 -1.61; O 1.61 -1.76 0.51; O -1.57 1.24 -1.48; Ga 2.10 -0.97 -1.13; Ga -1.88 -0.58 -1.90; In 0.44 1.38 2.92; O 1.03 2.85 1.33; O -2.30 -1.29 2.01; O 0.48 -0.72 3.29; Zn -2.61 0.92 2.12", "imaginary_wavenumber_cm⁻¹": 399, "over_the_lowest_site_eV": {"r²SCAN": 1.76, "HSE06": 1.88, "DD-PBE0": 1.88, "HISS": 2.0, "HSE06, relaxed": 1.89}, "prefactor_from_r²SCAN's_lowest_site_THz": {"100 °C": 280.0, "200 °C": 280.0, "300 °C": 280.0, "400 °C": 280.0}, "share_of_the_network's_resistance_in_r²SCAN": {"100 °C": "0%", "400 °C": "9%"}}], "long-range_barrier_eV": {"r²SCAN": 1.57, "HSE06": 1.69, "DD-PBE0": 1.69, "HISS": 1.8, "HSE06, relaxed": 1.69}, "its_range_across_methods": {"eV": 0.22, "percent_of_their_mean": 13}, "that_barrier_plus_the_lowest_site's_formation_energy_eV": {"r²SCAN": -0.35, "HSE06": -0.19, "DD-PBE0": 0.11, "HISS": 0.2, "HSE06, relaxed": -0.16}, "level_(+1/−1)_between_the_lowest_forms,_with_H⁻_alone_at_−1,_from_the_conduction_edge_eV": {"r²SCAN": 1.47, "HSE06": 1.4, "DD-PBE0": 1.09, "HISS": 1.05, "HSE06, relaxed": 1.36}, "that_level_with_the_lower_of_H⁻_and_a_hydroxyl_beside_two_trapped_electrons_eV": {"r²SCAN": 1.2, "HSE06": 1.12, "DD-PBE0": 0.82, "HISS": 0.88, "HSE06, relaxed": 1.08}, "methods_agree_on_that_one's_sign": true, "note_on_it": "In r²SCAN it rests on a shallow trap, whose electrons the band may take in a larger cell.", "diffusivity": {"100 °C": {"log10_of_D_in_cm²/s": {"r²SCAN": -21.0, "HSE06": -22.4, "DD-PBE0": -22.4, "HISS": -23.6, "HSE06, relaxed": -22.4}, "range_in_decades": 2.7, "log10_of_D_at_the_edge": "the same", "proton's_over_deuteron's_in_r²SCAN": 2.4}, "200 °C": {"log10_of_D_in_cm²/s": {"r²SCAN": -16.7, "HSE06": -17.8, "DD-PBE0": -17.8, "HISS": -18.9, "HSE06, relaxed": -17.8}, "range_in_decades": 2.2, "log10_of_D_at_the_edge": "the same", "proton's_over_deuteron's_in_r²SCAN": 2.2}, "300 °C": {"log10_of_D_in_cm²/s": {"r²SCAN": -13.9, "HSE06": -14.9, "DD-PBE0": -14.9, "HISS": -15.8, "HSE06, relaxed": -14.8}, "range_in_decades": 1.9, "log10_of_D_at_the_edge": "the same", "proton's_over_deuteron's_in_r²SCAN": 2.0}, "400 °C": {"log10_of_D_in_cm²/s": {"r²SCAN": -11.9, "HSE06": -12.7, "DD-PBE0": -12.7, "HISS": -13.6, "HSE06, relaxed": -12.7}, "range_in_decades": 1.6, "log10_of_D_at_the_edge": "the same", "proton's_over_deuteron's_in_r²SCAN": 1.8}}, "Arrhenius_fit_of_D": {"activation_energy_eV": {"r²SCAN": 1.5, "HSE06": 1.6, "DD-PBE0": 1.6, "HISS": 1.67, "HSE06, relaxed": 1.6}, "log10_of_D0_in_cm²/s": {"r²SCAN": -0.7, "HSE06": -0.7, "DD-PBE0": -0.8, "HISS": -1.1, "HSE06, relaxed": -0.7}}, "notes": ["The defect was undone at 37 minima of charge +1, and the film gained under 0.05 eV at each."], "run_times": ["rough r²SCAN relaxations of a search, in our DFT code, 13 runs (177 atoms): 28 to 194 s each on 8 vCPUs (AMD EPYC, Intel Xeon).", "rough r²SCAN searches for saddles, from guesses or nudged elastic bands, with their descents, in our DFT code, 120 runs (178 atoms): 31 to 174 s each on one H200.", "rough r²SCAN relaxations of a search, in our DFT code, 30 runs (177 atoms): 7 to 16 s each on one H200.", "rough r²SCAN searches for saddles, from guesses or nudged elastic bands, with their descents, in our DFT code, 22 runs (178 atoms): 53 to 643 s each on 8 vCPUs (AMD EPYC, Intel Xeon).", "rough r²SCAN nudged elastic bands with twice the images, and their saddles and descents, in our DFT code (178 atoms): 1,097 s on 8 vCPUs (AMD EPYC).", "r²SCAN relaxation and single point, in our DFT code (178 atoms): 17 s on one H200.", "single points in HSE06, DD-PBE0, HISS, with the search for lower states, in our DFT code, 12 runs (178 atoms): 40 to 61 s each on one H200.", "HSE06 relaxation and single point, in our DFT code (178 atoms): 33 s on one H200.", "the whole cell's rough r²SCAN force constants, by finite differences, in our DFT code, 12 runs (178 atoms): 153 to 204 s each on one H200.", "r²SCAN saddle search and single point, in our DFT code, 11 runs (178 atoms): 14 to 24 s each on one H200.", "HSE06 saddle search and single point, in our DFT code, 11 runs (178 atoms): 31 to 67 s each on one H200.", "the molecule H₂ in each method, in our DFT code (2 atoms): 65 s on one H200.", "r²SCAN saddle search and single point, in our DFT code, 5 runs (178 atoms): 276 to 718 s each on 8 vCPUs (AMD EPYC, Intel Xeon).", "single points in HSE06, DD-PBE0, HISS, with the search for lower states, in our DFT code, 5 runs (178 atoms): 44 to 65 s each on one H100.", "HSE06 saddle search and single point, in our DFT code, 5 runs (178 atoms): 34 to 51 s each on one H100.", "the whole cell's rough r²SCAN force constants, by finite differences, in our DFT code, 5 runs (178 atoms): 164 to 198 s each on one H100."]}